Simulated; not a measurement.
{"formula": "V4Cr3Ga", "space_group": "P4/mmm", "property": "magnetocrystalline anisotropy and orbital moments", "method": {"name": "r²SCAN with spin–orbit coupling, in the projected form, by second variation, summed by tetrahedra, without the spins' canting", "program": "dft", "known_error": "On 20 ferromagnetic metals in our tests, given their measured structures and orders, it had the measured easy direction for 16 and the anisotropy constant within a factor of two for 10, but another order can reverse its sign. r²SCAN has no unique form for spins that can tilt. On 60 random magnets with small cells, in the DFT code but with smearing, older PAW data and coarser k-meshes, the spin–orbit part in its multicollinear form, which we trust less, differed from the projected form's by a median of 21%, and had the other sign for 6."}, "notes": ["The anisotropy is for 0 K, and includes the dipolar energy. We haven't tested the orbital moments against measurements.", "The remaining notes are on the crystal's structure and ground state.", "r²SCAN puts the magnetic metals Cr, Fe and Co too low in energy beside many of their compounds, so one that has been made can seem unstable, most of all where that element is among its competing phases.", "r²SCAN can give a metal moments that are too large, or that the real one lacks, and can choose the wrong order."], "structure": {"cell": {"a": 4.191, "c": 5.903}, "sites": [["V", "4i", 0, 0.5, 0.2385], ["Cr", "1a", 0, 0, 0], ["Cr", "1b", 0, 0, 0.5], ["Cr", "1c", 0.5, 0.5, 0], ["Ga", "1d", 0.5, 0.5, 0.5]], "relaxed_in": "r²SCAN", "starting_structure": "a calculated one from the Alexandria database"}, "values": {"anisotropy_constant_MJ_per_m3": 0.054, "anisotropy_energy_meV_per_magnetic_atom": 0.005, "easy_axis": "c", "direction_is_clear_of_the_k_point_error": true, "orbital_moments_μB": {"spins along c": {"V": -0.017, "Cr1": -0.007, "Cr2": -0.01, "Cr3": 0.0}, "spins along a": {"V": -0.016, "Cr1": -0.007, "Cr2": -0.009, "Cr3": -0.005}}}, "ground_state": {"method": "r²SCAN", "program": "dft", "energy_above_hull_meV_per_atom": 93, "magnetic_order": "ferrimagnetic"}, "notes_on_the_results": {"notes": ["In the calculated order, spins are opposed in all of the Cr1–V pairs at 2.52 Å and in all of the Cr3–V pairs at 2.52 Å. An element's sites are numbered as they come in the structure. The real crystal's pattern can be another.", "Spin–orbit coupling is added to the collinear state by second variation. In r²SCAN the spin moments within atomic spheres are V −0.93, Cr1 1.57, Cr2 1.54, Cr3 1.17 μB. The magnetic atoms are taken to be those of V, Cr1, Cr2 and Cr3.", "The easy axis is c. Spins at right angles to it, along a, cost 0.0050 meV per magnetic atom more, so K = 0.054 MJ/m³, to within about 0.006 from the k-points and how they are summed.", "In meV per magnetic atom, the energy along a less that along c is made of +0.0029 from spin–orbit coupling in second variation with smearing, +0.0006 from removing the smearing and +0.0014 from the dipolar fields between the atoms (without a sample's shape). Half the change in each element's spin–orbit energy is V +0.0015, Cr +0.0017, Ga −0.0004. That splits what two elements cause together equally between them, and would add up to the first part if second order were exact.", "Orbital moments are means over a site's atoms, projected on orthogonalised (Löwdin) atomic orbitals, in second variation, and positive where parallel to the atom's spin.", "The dipolar part is summed over the spin density of the run without spin–orbit coupling. It leaves out each atom's field on itself, taking an atom to be all the points that lie nearest to it. With touching spheres as the atoms, it would be +0.0015 meV per magnetic atom, in place of +0.0014.", "In its projected form, r²SCAN sees the spin density only along the direction that is being tested, so a tilt of the spins away from that direction has no exchange field. Symmetry lets the spins cant when they lie along some of these directions. The projected form leaves out the energy of that canting, which can exceed the whole anisotropy, and reverse its sign.", "The finest k-mesh has 4,536 points. The directions' energies are summed on it by tetrahedra, which have no smearing but converge more slowly with the k-mesh. The density, the spin and orbital moments and the elements' shares have a Gaussian smearing of 0.1 eV. The PAW data and the cutoff, of 528 eV, are the defaults of the DFT code."]}, "run_times": {"this_property": ["r²SCAN single point (8 atoms, 567 k-points, spin-polarised): 22 s on 4 vCPUs (Intel Xeon).", "NumPy and SciPy, dipolar sum over the spin density: 3 s on 4 vCPUs (Intel Xeon).", "r²SCAN single point with force-theorem magnetic anisotropy, continued from the converged state (8 atoms, 567 k-points, 4,536-point k-mesh for the non-self-consistent bands, spin-polarised): 3.0 min on 4 vCPUs (Intel Xeon).", "Together these used 14 vCPU-minutes."]}}